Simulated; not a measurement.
{"material": "amorphous SiO₂/largely crystalline HfO₂ with an oxide layer of 75% Nd and 25% Dy", "family": "dipole layers between amorphous silica and largely crystalline hafnia", "design": {"dopant": "Dy", "codopant": "Nd", "share": 75}, "added_cations_1e14_per_cm2": {"Dy": 1.81, "Nd": 5.44}, "method": "Learned potentials made this structure. NEP89 quenched the two films, and PET-MAD relaxed them, and then, with every mass set to 25 u, melted the middle of the stack at 5000 K, held it at 3200 K for 4.5 ps, cooled it to 1400 K in 9 ps and then to 100 K, and relaxed it. r²SCAN in our DFT code at 500 eV (PAW, Γ point, dipole correction) then relaxed it for up to 12 steps, towards 0.12 eV/Å. Atoms tagged 0 stayed where the potentials put them, and those tagged 2 moved as one body. The undoped stacks' and crystalline oxides' values were calculated beforehand in our DFT code, with the same PAW files. A threshold shift is the vacuum step of a blank, which is the same stack with a layer of HfO₂, less this stack's. The learned potential is poor for open 4f shells, so it melted Y in place of Dy, and only the DFT relaxation tells the two apart. There Dy is trivalent, with its 4f electrons held in the core, so their levels are left out of the gap. The learned potential is poor for open 4f shells, so it melted La in place of Nd, and only the DFT relaxation tells the two apart. There Nd is trivalent, with its 4f electrons held in the core, so their levels are left out of the gap.", "check_against_measurements": "This method missed its check: for six elements, differences between mean shifts were 0.32 V off, where 0.25 was allowed and predicting no change gives 0.44. That supports a large change's direction, and not its size. The other quantities are unchecked. Measured with Dy alone, in other stacks: about −0.25 V from a 1 nm cap, of which an unknown share reached the interface (Van Elshocht et al., Journal of Vacuum Science and Technology B 27, 209, 2009). No measured shift was compared for Nd.", "limits": "There is no silicon channel, gate metal or fixed charge, and the layer was put at the interface by hand. The potentials have no explicit long-range electrostatics. PET-MAD's energies favour large dipoles more than r²SCAN's do, so it probably exaggerates differences between layers. The slab's free faces can set its gap. The melt's height is fixed by an assumed volume for each oxide, which the added thickness mostly repeats.", "note": "This is one small glass. Its step scatters from glass to glass by 0.6 to 1.2 V, depending on the layer, so only the mean of many is a prediction. A state's shares are as our DFT code divides it among the atoms, and another division would give other shares.", "caution": "Some of these results are doubtful; see the notes after them.", "zero_of_the_shifts": "The blank only adds HfO₂ to HfO₂, which should shift nothing, yet its vacuum step lies 0.26 ± 0.05 V from that of the stack with no layer, for an unknown cause. So the zero of these shifts is unsure by about that much, and those from the blank were mostly more negative than the measured ones.", "threshold_shift_of_all_cells_V": {"mean": -0.584, "standard_error": 0.072, "cells": 128, "mean_from_the_stack_with_no_layer": -0.319}, "r2SCAN": {"vacuum_step_hafnia_less_silica_eV": -1.332, "slab_gap_eV": 3.849, "highest_filled_state_shares": {"O": 0.94, "Si": 0.0, "Hf": 0.03, "Nd": 0.02, "Dy": 0.0}, "lowest_empty_state_shares": {"O": 0.48, "Si": 0.0, "Hf": 0.43, "Nd": 0.08, "Dy": 0.01}, "threshold_shift_V": -0.612, "largest_force_left_eV_per_angstrom": 0.115, "dopants": {"Dy": {"effective_coordination_number": 5.09, "oxygen_bond_angstrom": 2.272, "share_of_its_oxygens_on_Si": 0.36, "share_of_its_oxygens_on_Hf": 0.45}, "Nd": {"effective_coordination_number": 5.54, "oxygen_bond_angstrom": 2.366, "share_of_its_oxygens_on_Si": 0.42, "share_of_its_oxygens_on_Hf": 0.58}}, "Si_O_Si_bridges": 43, "oxygens_on_one_Si": 10, "O_O_bonds": 0}, "structure_from_the_learned_potentials": {"cell_angstrom": [10.5, 10.5, 29.0], "elements": "O O O O O Si Si O Si Si Si Si O O O O O O Si O O O Si O Si Si O Si Si O O O O O O Si O O O O Si O O O O Si Si Si O O O Si Si Si O O O O O O O Si O O O Si O O Si Si O O Hf Hf O Hf Hf O Hf O O O O O Hf O O O O Hf O O Hf Hf Hf Hf Hf O Hf O O Hf Hf O O O O O O O O Hf O O Hf O Hf O O O O O Hf O O Hf O O O O O Hf O O O O Hf O Hf O O O Hf O O O O O O O Nd Nd Dy Nd O O O Dy O O O Nd Nd Nd", "tags": "11100010101011010011110001001100010111001110101101010011110111000111000021212112221112111112212111112221211122222222222121111112212221112112122211111111111111111111", "positions_angstrom": [[7.149, 0.623, 9.701], [1.113, 7.972, 9.336], [0.63, 9.121, 11.977], [3.056, 2.138, 5.123], [9.836, 2.84, 7.416], [6.588, 8.017, 8.373], [6.537, 7.426, 13.272], [6.633, 6.939, 7.169], [2.693, 8.227, 9.115], [5.746, 5.693, 6.681], [8.507, 3.867, 11.862], [9.728, 3.36, 5.862], [9.365, 10.056, 10.366], [5.614, 9.146, 16.798], [7.892, 8.933, 8.218], [1.98, 3.39, 11.034], [4.562, 0.267, 6.29], [6.863, 2.815, 7.356], [7.87, 6.721, 10.759], [9.962, 3.618, 11.177], [7.671, 2.57, 11.411], [6.652, 7.234, 9.797], [1.737, 2.535, 5.957], [1.404, 1.349, 7.033], [3.181, 6.99, 6.536], [0.31, 6.593, 9.644], [0.522, 5.616, 8.365], [4.098, 9.515, 7.157], [10.056, 10.343, 11.812], [0.413, 9.309, 18.45], [2.936, 9.624, 8.309], [5.341, 8.984, 8.046], [10.031, 4.957, 5.987], [0.436, 1.254, 11.92], [1.696, 6.51, 6.135], [0.612, 2.511, 10.907], [3.492, 8.182, 10.526], [2.674, 7.801, 13.013], [3.284, 7.019, 8.171], [5.412, 4.876, 8.042], [5.193, 1.841, 13.59], [0.583, 1.819, 9.47], [7.783, 5.155, 11.157], [1.871, 3.975, 6.725], [8.672, 4.057, 13.457], [6.883, 3.196, 5.761], [1.158, 8.444, 13.336], [2.014, 4.896, 11.651], [3.531, 8.483, 6.034], [0.13, 7.433, 14.042], [0.426, 2.668, 5.001], [3.671, 7.238, 11.814], [5.512, 3.273, 8.156], [0.095, 1.511, 7.988], [9.273, 6.955, 9.986], [7.701, 7.572, 12.146], [0.932, 5.902, 10.971], [6.862, 6.286, 14.366], [6.562, 4.777, 5.632], [4.81, 3.415, 13.895], [5.513, 1.407, 11.985], [8.431, 10.266, 9.047], [9.449, 0.382, 7.891], [4.343, 6.039, 5.956], [8.344, 2.953, 5.154], [6.465, 1.783, 10.689], [5.604, 2.739, 9.682], [5.125, 7.256, 12.487], [0.892, 5.282, 6.827], [4.426, 1.811, 5.914], [4.299, 2.592, 7.337], [5.72, 2.302, 5.066], [7.435, 1.705, 23.569], [0.476, 2.83, 19.852], [2.182, 0.562, 23.988], [0.276, 7.85, 19.859], [3.934, 1.712, 23.568], [7.629, 9.354, 18.445], [6.753, 7.427, 16.263], [2.179, 5.815, 23.996], [0.432, 2.965, 21.99], [9.182, 8.255, 23.938], [5.715, 6.733, 20.208], [5.571, 5.556, 16.426], [3.985, 2.658, 19.865], [5.687, 0.562, 23.992], [4.007, 0.929, 18.366], [0.173, 4.068, 18.283], [9.739, 0.085, 16.395], [7.452, 2.736, 19.83], [9.214, 9.34, 20.347], [0.43, 5.491, 22.182], [3.93, 6.965, 23.566], [2.146, 0.145, 18.74], [9.183, 9.623, 22.46], [5.59, 5.343, 18.609], [7.41, 7.942, 19.885], [5.669, 4.064, 20.34], [9.073, 5.298, 18.412], [2.044, 6.855, 19.963], [9.18, 5.813, 23.999], [0.431, 1.708, 23.569], [5.684, 9.626, 22.463], [5.794, 1.539, 20.027], [5.682, 5.818, 23.996], [2.438, 9.339, 20.229], [8.841, 5.045, 16.34], [2.171, 4.065, 20.294], [7.435, 0.24, 22.171], [5.682, 3.004, 23.943], [9.183, 3.0, 23.952], [2.181, 9.629, 22.46], [2.179, 8.256, 23.932], [0.431, 8.217, 21.979], [7.433, 6.962, 23.568], [0.431, 0.244, 22.174], [9.182, 4.372, 22.477], [7.442, 2.963, 21.99], [5.678, 8.258, 23.938], [7.248, 6.716, 18.129], [3.933, 8.217, 21.98], [9.214, 1.592, 19.956], [9.24, 0.165, 18.535], [0.618, 1.418, 18.183], [7.303, 4.094, 18.312], [5.889, 0.081, 18.512], [9.062, 6.745, 20.004], [7.437, 8.212, 21.982], [3.931, 5.49, 22.183], [2.204, 1.606, 20.138], [3.936, 0.243, 22.176], [5.682, 4.378, 22.474], [2.184, 3.003, 23.944], [8.542, 8.127, 15.929], [9.122, 4.11, 20.292], [2.036, 6.405, 15.837], [0.43, 6.964, 23.566], [4.106, 3.916, 18.285], [3.89, 7.754, 19.98], [9.181, 0.557, 23.99], [0.057, 6.782, 17.966], [7.434, 5.489, 22.182], [2.179, 4.376, 22.472], [3.934, 2.965, 21.986], [7.464, 1.326, 18.048], [2.344, 10.086, 16.766], [3.43, 5.675, 11.452], [1.799, 4.791, 13.238], [1.445, 9.55, 14.496], [1.817, 3.528, 15.71], [1.188, 1.314, 15.716], [10.471, 5.244, 14.739], [0.268, 8.372, 16.318], [7.0, 4.005, 15.339], [6.256, 8.678, 14.288], [5.535, 9.291, 20.082], [6.565, 1.689, 14.494], [3.314, 4.774, 14.861], [9.051, 10.404, 13.047], [4.048, 0.835, 14.185], [4.092, 6.789, 18.26], [3.858, 9.304, 15.126], [7.925, 10.335, 14.934], [2.134, 5.374, 18.047]]}, "structure_after_r2SCAN": {"cell_angstrom": [10.5, 10.5, 29.0], "elements": "O O O O O Si Si O Si Si Si Si O O O O O O Si O O O Si O Si Si O Si Si O O O O O O Si O O O O Si O O O O Si Si Si O O O Si Si Si O O O O O O O Si O O O Si O O Si Si O O Hf Hf O Hf Hf O Hf O O O O O Hf O O O O Hf O O Hf Hf Hf Hf Hf O Hf O O Hf Hf O O O O O O O O Hf O O Hf O Hf O O O O O Hf O O Hf O O O O O Hf O O O O Hf O Hf O O O Hf O O O O O O O Nd Nd Dy Nd O O O Dy O O O Nd Nd Nd", "tags": "11100010101011010011110001001100010111001110101101010011110111000111000021212112221112111112212111112221211122222222222121111112212221112112122211111111111111111111", "positions_angstrom": [[7.143, 0.593, 9.597], [1.166, 7.934, 9.387], [0.623, 8.92, 11.867], [3.056, 2.138, 5.123], [9.836, 2.84, 7.416], [6.588, 8.017, 8.373], [6.536, 7.248, 13.101], [6.633, 6.939, 7.169], [2.723, 8.231, 9.113], [5.746, 5.693, 6.681], [8.562, 3.772, 11.718], [9.728, 3.36, 5.862], [9.346, 10.052, 10.378], [5.504, 8.878, 16.562], [7.892, 8.933, 8.218], [2.051, 3.279, 10.938], [4.562, 0.267, 6.29], [6.863, 2.815, 7.356], [7.926, 6.659, 10.674], [10.023, 3.449, 11.096], [7.671, 2.509, 11.307], [6.68, 7.19, 9.763], [1.737, 2.535, 5.957], [1.404, 1.349, 7.033], [3.181, 6.99, 6.536], [0.345, 6.563, 9.657], [0.522, 5.616, 8.365], [4.098, 9.515, 7.157], [10.131, 10.22, 11.792], [0.444, 8.993, 18.106], [2.936, 9.624, 8.309], [5.341, 8.984, 8.046], [10.031, 4.957, 5.987], [0.572, 1.103, 11.891], [1.696, 6.51, 6.135], [0.705, 2.375, 10.881], [3.594, 8.228, 10.475], [2.742, 7.61, 12.852], [3.284, 7.019, 8.171], [5.412, 4.876, 8.042], [5.279, 1.651, 13.444], [0.642, 1.691, 9.452], [7.886, 5.077, 11.006], [1.871, 3.975, 6.725], [8.735, 3.932, 13.307], [6.883, 3.196, 5.761], [1.174, 8.136, 13.163], [2.11, 4.805, 11.5], [3.531, 8.483, 6.034], [0.195, 7.062, 13.837], [0.426, 2.668, 5.001], [3.733, 7.108, 11.622], [5.512, 3.273, 8.156], [0.095, 1.511, 7.988], [9.313, 6.975, 9.925], [7.766, 7.481, 12.074], [0.896, 5.775, 10.965], [6.811, 6.081, 14.163], [6.562, 4.777, 5.632], [4.959, 3.232, 13.688], [5.571, 1.208, 11.858], [8.447, 10.248, 9.031], [9.449, 0.382, 7.891], [4.343, 6.039, 5.956], [8.344, 2.953, 5.154], [6.472, 1.714, 10.596], [5.586, 2.716, 9.666], [5.186, 7.003, 12.258], [0.892, 5.282, 6.827], [4.426, 1.811, 5.914], [4.299, 2.592, 7.337], [5.72, 2.302, 5.066], [7.439, 1.351, 23.226], [0.47, 2.499, 19.511], [2.186, 0.208, 23.646], [0.278, 7.54, 19.526], [3.938, 1.358, 23.226], [7.61, 9.004, 18.134], [6.644, 7.16, 16.032], [2.183, 5.462, 23.654], [0.436, 2.611, 21.647], [9.186, 7.901, 23.595], [5.713, 6.383, 19.889], [5.536, 5.218, 16.128], [3.981, 2.322, 19.52], [5.691, 0.208, 23.649], [4.032, 0.65, 18.141], [0.201, 3.764, 17.968], [9.658, -0.283, 16.141], [7.462, 2.403, 19.483], [9.233, 9.009, 20.004], [0.434, 5.137, 21.839], [3.934, 6.612, 23.223], [2.14, -0.146, 18.415], [9.187, 9.269, 22.117], [5.571, 4.989, 18.275], [7.403, 7.579, 19.564], [5.658, 3.72, 19.978], [9.084, 4.972, 18.086], [2.053, 6.549, 19.681], [9.184, 5.46, 23.656], [0.436, 1.354, 23.226], [5.688, 9.272, 22.12], [5.827, 1.21, 19.743], [5.686, 5.464, 23.653], [2.453, 9.018, 19.882], [8.93, 4.785, 16.048], [2.182, 3.737, 19.961], [7.439, -0.114, 21.828], [5.686, 2.65, 23.6], [9.187, 2.646, 23.609], [2.185, 9.275, 22.117], [2.183, 7.903, 23.589], [0.435, 7.863, 21.636], [7.437, 6.608, 23.226], [0.435, -0.11, 21.831], [9.186, 4.019, 22.134], [7.446, 2.609, 21.647], [5.682, 7.904, 23.595], [7.231, 6.371, 17.82], [3.937, 7.864, 21.637], [9.219, 1.263, 19.654], [9.234, -0.177, 18.254], [0.583, 1.096, 17.855], [7.305, 3.753, 17.941], [5.885, -0.235, 18.242], [9.065, 6.418, 19.692], [7.441, 7.858, 21.639], [3.935, 5.136, 21.84], [2.183, 1.289, 19.82], [3.94, -0.11, 21.833], [5.686, 4.024, 22.131], [2.188, 2.649, 23.601], [8.417, 7.867, 15.661], [9.11, 3.774, 19.949], [2.051, 5.881, 15.678], [0.434, 6.61, 23.223], [4.043, 3.598, 17.912], [3.913, 7.445, 19.65], [9.185, 0.203, 23.647], [0.058, 6.478, 17.682], [7.438, 5.136, 21.839], [2.183, 4.022, 22.13], [3.938, 2.611, 21.644], [7.475, 0.977, 17.744], [2.455, 9.964, 16.465], [3.429, 5.632, 11.037], [2.094, 4.722, 13.089], [1.43, 9.208, 14.356], [1.688, 3.08, 15.274], [1.049, 0.912, 15.411], [10.681, 4.826, 14.554], [0.074, 8.017, 16.017], [7.084, 3.829, 15.041], [6.177, 8.5, 14.082], [5.545, 8.948, 19.787], [6.644, 1.501, 14.363], [3.4, 4.336, 14.832], [9.215, 10.306, 13.095], [4.114, 0.664, 14.005], [4.091, 6.451, 17.95], [3.839, 9.152, 14.847], [7.832, 10.081, 14.783], [2.113, 5.1, 17.896]]}, "notes_on_the_results": {"known_limit": "Where our DFT code holds a lanthanide's 4f shell in the core, it uses pslibrary's PAW files with an added f projector. That projector was set by agreement with VASP, so a repeat in VASP isn't wholly independent. "}, "run_times": ["melt and quench of 2 cells with the learned potential PET-MAD, 64 runs (164 atoms): 2,217 to 6,336 s each on 4 vCPUs (AMD EPYC, Intel Xeon).", "r²SCAN relaxation in our DFT code, 128 runs (164 atoms): 153 to 1,060 s each on 16 vCPUs (AMD EPYC, Intel Xeon).", "HSE06 single point in our DFT code, 4 runs (164 atoms): 430 to 1,171 s each on 16 vCPUs (AMD EPYC, Intel Xeon)."]}